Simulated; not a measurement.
{"formula": "Co2Pt4CuAu", "space_group": "P4mm", "property": "band gap", "method": {"name": "HSE06, without phonons or spin–orbit coupling", "program": "dft", "known_error": "In our tests HSE06 closed several narrow gaps, of up to 0.3 eV, and an optical one of 0.75 eV. A zero can also be false where the real crystal has a lower symmetry."}, "notes": ["The remaining notes are on the crystal's structure and ground state.", "r²SCAN puts the magnetic metals Cr, Fe and Co too low in energy beside many of their compounds, so one that has been made can seem unstable, most of all where that element is among its competing phases.", "r²SCAN can give a metal moments that are too large, or that the real one lacks, and can choose the wrong order."], "caution": "The crystal's structure or ground state is in some doubt; see the notes after the results.", "structure": {"cell": {"a": 2.732, "c": 15.156}, "sites": [["Co", "1a", 0, 0, 0], ["Co", "1a", 0, 0, 0.242], ["Pt", "1b", 0.5, 0.5, 0.1205], ["Pt", "1b", 0.5, 0.5, 0.3573], ["Pt", "1b", 0.5, 0.5, 0.6449], ["Pt", "1b", 0.5, 0.5, 0.8831], ["Cu", "1a", 0, 0, 0.7622], ["Au", "1a", 0, 0, 0.5025]], "relaxed_in": "r²SCAN", "starting_structure": "a calculated one, made by putting other elements into a structure from the Materials Project or the Crystallography Open Database and relaxing it with the learned potential PET-OMat"}, "values": {"band_gap_eV": 0.0}, "ground_state": {"method": "r²SCAN", "program": "dft", "energy_above_hull_meV_per_atom": 44, "band_gap_eV": 0.0, "band_gap_with_spin_orbit_eV": 0.0, "magnetic_order": "ferromagnetic", "kind_of_order_is_decided_in_this_method": false}, "notes_on_the_results": {"notes": ["Neither spin has a gap at the Fermi level in HSE06.", "The remaining notes are on the crystal's structure and ground state.", "The magnetic order is undecided, since the lowest states are too close to rank with confidence."]}, "run_times": {"this_property": ["HSE06 single point with band energies (8 atoms, 162 k-points, bands at 14 k-points, spin-polarised): 78 s on 16 vCPUs (Intel Xeon).", "HSE06 single point (8 atoms, 162 k-points, spin-polarised): 36 s on 16 vCPUs (AMD EPYC).", "Together these used 30 vCPU-minutes."]}}